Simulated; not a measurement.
{"formula": "C10H12Cl2N2Si", "space_group": "C2/c", "property": "spin–orbit splittings at the band edges", "method": {"name": "r²SCAN with spin–orbit coupling", "program": "dft", "known_error": "In our tests on 11 semiconductors with no atom heavier than tellurium, r²SCAN's split-off energies were typically 5% under the measured ones (in Carrier and Wei, arXiv:cond-mat/0403409), while its gaps are usually too narrow, and its spin splittings have had only one test against measurement (Sakano et al., arXiv:1205.3005)."}, "notes": ["The bands, and so the gap, were made self-consistent with spin–orbit coupling, with no atom moved.", "The crystal has an inversion, which with time reversal keeps every level twofold, so no band's spins are split.", "The remaining notes are on the crystal's structure and ground state.", "In a crystal of molecules, the gap in r²SCAN+rVV10 was typically 35 to 45% narrower than by G₀W₀ in our tests."], "values": {"r²SCAN_gap_without_the_coupling_eV": 3.65, "r²SCAN_gap_with_the_coupling_eV": 3.65, "valence_top_at": "Γ", "conduction_bottom_at": "Γ", "valence_spin_splitting_meV": 0, "valence_spin_splitting_coefficient_α_eV_Å": 0, "conduction_spin_splitting_meV": 0, "conduction_spin_splitting_coefficient_α_eV_Å": 0}, "structure": {"cell": {"a": 15.176, "b": 6.177, "c": 14.124, "beta": 119.93}, "sites": [["N", "8f", 0.1809, 0.1218, 0.0725], ["H", "8f", 0.0428, 0.1322, 0.7106], ["H", "8f", 0.0655, 0.3388, 0.574], ["H", "8f", 0.1085, 0.2527, 0.2538], ["H", "8f", 0.1583, 0.1667, 0.4895], ["H", "8f", 0.1981, 0.4002, 0.1599], ["H", "8f", 0.2111, 0.072, 0.9183], ["Si", "4c", 0.25, 0.25, 0], ["C", "8f", 0.0812, 0.0577, 0.6718], ["C", "8f", 0.095, 0.176, 0.5967], ["C", "8f", 0.1178, 0.1533, 0.1961], ["C", "8f", 0.1456, 0.0813, 0.5487], ["C", "8f", 0.1674, 0.2374, 0.1446], ["Cl", "8f", 0.108, 0.4513, 0.8912]], "relaxed_in": "r²SCAN+rVV10", "starting_structure": "a measured one from the Crystallography Open Database"}, "ground_state": {"method": "r²SCAN+rVV10", "program": "dft", "energy_above_hull_meV_per_atom": 236, "magnetic_order": "none"}, "notes_on_the_results": {"notes": ["Without the coupling, neither edge is a threefold level that lies clear of the other bands, so no split-off energy is given."]}, "run_times": {"this_property": ["r²SCAN single point, 2 runs (54 atoms): 4 s (24 k-points) and 7 s (80 k-points) on 16 vCPUs (AMD EPYC).", "r²SCAN single point with band energies, 2 runs (54 atoms, 24 k-points): 9 s (bands at 64 k-points) and 9 s (bands at 47 k-points) on 16 vCPUs (AMD EPYC).", "r²SCAN+SOC single point with band energies (54 atoms, 24 k-points, with a search for the band edges over many further k-points): 47 s on 16 vCPUs (Intel Xeon).", "Together these used 20 vCPU-minutes."]}}